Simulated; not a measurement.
{"film": "amorphous In–Ga–Zn oxide (In:Ga:Zn = 3:1:2)", "defect": "a proton", "series": "Protons in whole cells of amorphous In–Ga–Zn oxides, from film to film", "method": "Plane-wave PAW DFT in our DFT code, at the one k-point (¼, ¼, ¼) and at the film's own fixed lattice. r²SCAN found the structures, with the middle of a smooth cutoff at 330 eV in the searches and then at 540 eV. HSE06, DD-PBE0 and HISS are single points at those structures, at 510 eV. DD-PBE0 has 1/ε∞ = 0.26 of exact exchange, by the film's calculated ε∞, and HISS is a double range-separated hybrid. An even number of electrons was relaxed without spin, and then tested for a lower magnetic state in r²SCAN, but not in the hybrids. \"HSE06, relaxed\" has each structure converged again in HSE06. The search alone was at the k-point (½, ½, ½). A site is named by the metals about its O in the perfect film. The proton was relaxed from three starts on every O, and from more on the lower ones, with no anneal of the film. The hydride was relaxed in holes throughout the cell, and again about the lowest. A minimum or a hop wasn't kept if its atoms that move over 0.5 Å are 20 or more, and form a chain across the cell, and so join their own images. A glass can relax for good when it's disturbed. So at low or limiting minima the defect was undone and the film relaxed, and any gain of over 0.05 eV was added back there, and at each minimum that is nearer to that film than to the first. That test can miss a gain, so a low site may still owe some of its depth to one. It can also find a gain that a form hadn't taken, which puts that form too high. At −1, H was also searched throughout the cell as a hydroxyl beside two electrons that metals trap, mostly by drawing two metals together as the O between them made way. That search was at (¼, ¼, ¼), and passed over any form whose undoing left the glass itself lower. Each such form has its own correction for images. It had no hops, so how fast it arises is unknown. Hops between those minima were then tried in rounds, the likeliest to carry the flow first, by nudged elastic bands or from guessed saddles, and each saddle was converged and relaxed down both sides. It gets the lesser of their gains, and lies no lower than either. A converged elastic band also joins its own ends, at its top, and a low one that failed to was run longer, with twice the images. A band can step over a narrow saddle or a gain, or pass through a minimum or a hop that spans the cell, and so may join its ends too low. The search paired only minima whose O lie within 3.5 Å in the perfect film, and tried at most two hops between two O. But the film can shift two O together, so a last stage also allowed pairs whose O lie further apart, and any hop that was guessed to be low. It tried those that were likely to lower the way across, in up to six rounds. The long-range barrier is the top of the lowest way that was found from a site to its own periodic image, over the cell's lowest site, without the zero-point energy. The diffusivity D is that of one defect in equilibrium on the whole periodic network, as the mean of three axes. The search aims at the lowest way in any direction, so D is often that of one channel, which repeats from cell to cell. Rates are from harmonic transition-state theory with quantum modes and no thermal expansion, times Skodje and Truhlar's tunnelling factor for a parabolic barrier. A prefactor is one saddle's rate divided by exp(−barrier/kT), so it includes the zero-point energy, which the barrier leaves out. Every method's rate has r²SCAN's prefactor, in which any other mode within 15 cm⁻¹ of zero counts as 15. The modes are the whole cell's, at the search's settings. A site's share of the time includes its vibrations' free energy, and a rate from the lowest site counts only for that site's share. Only the sites and saddles that matter most were converged at 540 eV, and have their own hybrids and modes. The rest keep the search's energies, moved as those moved on average, though a hybrid can reorder them by a few tenths of an eV. A linear fit of ours, of the hybrids' energies to interatomic distances, then picked any further minima of charge +1 that a hybrid might put under the lowest, and up to three of those were converged too. One was passed over if it lay in another relaxed film, or if its own or a neighbour's undoing showed a gain in r²SCAN, or by that fit one of over half its depth in a hybrid. No value is the fit's. It also picked saddles to converge, where their assumed heights made a hybrid's way across seem too low or too high. A step's free energy is never taken as lower than that of either end. Where unconverged minima more than halved D in that way, the weightiest were converged too. A missed hop would make D too low, and a missed deeper site too high. A real film also has rarer and deeper sites than one cell, and other defects that trap, so fewer defects should move more slowly there. A formation energy has the Fermi level at the same method's conduction edge, with the atoms at rest, counts O from ½O₂ and H from ½H₂, and has Kumagai and Oba's correction for a charge's images, as the mean over the cell's converged structures at that charge. The level is the Fermi level at which the lowest forms that were found at the two charges tie, wherever they lie in the cell. It's counted from that edge, so one in the gap is negative. D at the edge is for the Fermi level at the conduction edge, if the proton freely becomes the cell's lowest hydride or, where that was searched, its lowest hydroxyl beside two trapped electrons, which are assumed not to move. It counts H's own three modes in each. A hydride can in fact hop, which may raise it by several decades where the (+1/−1) level is in the gap, while a lower form at −1 would lower it. In, Ga and Zn count as bonded to O within 2.65, 2.35 and 2.5 Å, and to H within 2.45, 2.2 and 2.25. A bond to O is broken or made if it passes that by 0.15 Å on both sides.", "film's_making": "The film is modelled by 7 cubic, periodic and stoichiometric cells of 168 atoms, with no surface and no hydrogen of their own. A learned potential cooled each from a melt, at 10 K/ps from 1,900 to 700 K, at no pressure. 1 more of this film's cells was dropped for beginning to crystallise. r²SCAN relaxed the cells to zero pressure, though a cube keeps a shear stress of about 1 GPa, and aged them: it put a vacancy (neutral, and +2) or a proton at each O, or a hydride beside each metal atom, relaxed, undid that and relaxed again, and kept any form that was over 0.04 eV lower with no O–O or metal–metal bond. A wider search can still find lower ones. A sputtered or ALD film isn't made so, and its structure may differ.", "known_errors": "In six cells of different compositions, r²SCAN's search went on with more starts at every O and about 70% more hops, but within its limits on which minima it pairs. That moved the barrier by at most 0.04 eV (3%), and D at 300 °C by at most 0.4 of a decade. An anneal by a learned potential, of 32 ps at up to 900 K, then led to a deeper site in two, by 0.12 and 0.18 eV (9 and 15% of the barrier, and about a decade in D), or in all six, by up to 0.5, if changes that span the cell count. In 14 cells the lowest site and the two weightiest saddles were converged again in a cell eight times as large, in r²SCAN at the lower cutoff and with no new search. The heights of 27 saddles moved by 0.12 eV (root mean square; 9% of the mean barrier), and by up to 0.3, while 1 didn't converge. None of those cells was of lowered density. Some of a site's depth in a hybrid may be a gain of the film's that r²SCAN lacks. The remaining tests were of single hops in such films. At the full cutoff and with opposite finite differences, 12 hops' r²SCAN prefactors moved by 0.08 of a decade (root mean square; 20%), but the harmonic approximation itself wasn't tested. At the same structures, 31 r²SCAN barriers differed in VASP by 0.05 eV (root mean square; 6%). Against the RPA at the same structures, 36 barriers of defects with H were on average 12% lower in r²SCAN, and 7 to 8% in HSE06 and DD-PBE0, while HISS's scattered by 12%. For 24 of bare vacancies, the root mean square difference was 5% in HSE06 and DD-PBE0, 10% in r²SCAN and 14% in HISS.", "lab_check": "For H⁺ in crystalline In₂O₃, HSE06's diffusivity at 450 °C was 6 times the measured one, within our bar of 30 times, but its activation energy was 44% (0.21 eV) too high, which misses our bar of 25%. In amorphous InGaZnO₄, HSE06's diffusivity (a geometric mean of eight cells) was off from four measured ones by a factor of 12 (from the logarithms' root mean square), within the bar of 30, being about 12 times too low at 100 °C and 19 times too high at 400. Its activation energy was 54% (0.44 eV) over the slope through those four, which misses the bar of 25%, and the other methods' were 46 to 68% over. The search was widened after the first comparison, in which HSE06 had a factor of 14 and 61%. The four are from one study, by way of a later paper's figure, of films rich in H whose ratio we took to be 1:1:1, and don't lie on one line: deuterium's slope up to 200 °C is 0.89 eV, and H's from 300 °C is 1.29. In crystalline ZnO, where we set no bar as measured slopes disagree, HSE06's diffusivity at 300 °C was about 85 times two measured ones, which traps may lower. Models of films' anneals and transistors' drift that were built on like calculations have missed their tests against measurements.", "cell": {"name": "cell 6", "atoms": "In36 Ga12 Zn24 O96", "side_Å": 12.86, "film's_density_g/cm³": 6.19, "defects_per_cm³": "5e+20"}, "search": "432 relaxations and 362 tried hops (2 of them in the last stage) gave 309 minima and 299 saddles that were kept. Of those, 7 sites and 13 tops were converged at 540 eV and kept, which in r²SCAN at 300 °C have 99% of the defect's time and 76% of the resistance. The main ones are given.", "lowest_sites": [{"site": "O 120 (In2Ga)", "hydrogen": [{"nearest_O_Å": 1.015, "next_O_Å": 1.53, "between_those_O_Å": 2.54, "nearest_O's_metals": "Ga at 1.86 Å (5 O), In at 2.11 Å (6 O)", "Bader_charge_e": 0.63}], "film's_change": {"furthest_move": "O by 0.91 Å", "move_over_0.5_Å": "4 O and 1 In", "bonds_broken": "2 In–O, 1 Ga–O and 1 Zn–O", "bonds_made": "2 In–O and 1 Ga–O"}, "over_the_lowest_eV": {"r²SCAN": 0.0, "HSE06": 0.04, "DD-PBE0": 0.05, "HISS": 0.25, "HSE06, relaxed": 0.07}, "share_of_the_defect's_time_in_r²SCAN": {"100 °C": "94%", "400 °C": "72%"}}, {"site": "O 76 (In4)", "hydrogen": [{"nearest_O_Å": 0.991, "next_O_Å": 1.86, "between_those_O_Å": 2.83, "nearest_O's_metals": "In at 2.23 Å (6 O), In at 2.28 Å (6 O), In at 2.40 Å (7 O)", "Bader_charge_e": 0.61}], "film's_change": {"furthest_move": "O by 0.63 Å", "move_over_0.5_Å": "1 O", "bonds_broken": "1 In–O"}, "over_the_lowest_eV": {"r²SCAN": 0.09, "HSE06": 0.05, "DD-PBE0": 0.05, "HISS": 0.1, "HSE06, relaxed": 0.08}, "share_of_the_defect's_time_in_r²SCAN": {"100 °C": "0%", "400 °C": "1%"}}, {"site": "O 129 (In2Zn)", "hydrogen": [{"nearest_O_Å": 0.976, "next_O_Å": 1.97, "between_those_O_Å": 2.82, "nearest_O's_metals": "Zn at 2.08 Å (5 O), In at 2.16 Å (6 O), In at 2.65 Å (6 O)", "Bader_charge_e": 0.57}], "film's_change": {"furthest_move": "In by 0.31 Å"}, "over_the_lowest_eV": {"r²SCAN": 0.1, "HSE06": 0.0, "DD-PBE0": 0.0, "HISS": 0.0, "HSE06, relaxed": 0.0}, "share_of_the_defect's_time_in_r²SCAN": {"100 °C": "0%", "400 °C": "2%"}}], "lowest_way_across_in_r²SCAN": {"steps": 19, "sites": "O 147 (InGaZn2), O 76 (In4), O 77 (In3Zn), O 82 (InGaZn), O 91 (In2Ga), O 78 (InGaZn), O 103 (GaZn3), O 131 (In2Zn2), O 147 (InGaZn2)"}, "limiting_steps": [{"step": "the proton turns on its O", "top": "a saddle", "sites": ["InGaZn"], "H_moves_Å": 2.67, "film's_change": {"furthest_move": "O by 0.68 Å", "move_over_0.5_Å": "1 O"}, "hydrogen": [{"nearest_O_Å": 0.961, "next_O_Å": 2.17, "between_those_O_Å": 2.98, "nearest_O's_metals": "Ga at 1.85 Å (4 O), Zn at 1.93 Å (4 O)", "Bader_charge_e": 0.57}], "atoms_within_3.5_Å_of_the_moving_H_xyz": "H 0.00 0.00 0.00; O -0.46 0.52 0.67; O 1.18 0.25 -1.81; O 0.73 -2.17 -0.34; In 2.26 -0.59 -0.19; Ga -2.30 0.31 0.59; In -0.98 0.07 -2.39; O -2.38 -0.83 -0.89; Zn 0.10 1.91 1.89; O -0.75 2.05 -2.05; O 2.19 -1.12 1.80; Ga 1.14 2.22 -2.11; In -1.26 -2.93 -0.95; In 0.57 -2.76 1.82; O 2.04 2.74 -0.56", "imaginary_wavenumber_cm⁻¹": 563, "over_the_lowest_site_eV": {"r²SCAN": 1.1, "HSE06": 0.99, "DD-PBE0": 0.99, "HISS": 0.99, "HSE06, relaxed": 1.03}, "prefactor_from_r²SCAN's_lowest_site_THz": {"100 °C": 1.3, "200 °C": 1.9, "300 °C": 2.4, "400 °C": 2.9}, "share_of_the_network's_resistance_in_r²SCAN": {"100 °C": "32%", "400 °C": "15%"}}, {"step": "the proton turns on its O", "top": "a saddle", "sites": ["InGaZn2"], "H_moves_Å": 1.52, "film's_change": {"furthest_move": "O by 0.51 Å", "move_over_0.5_Å": "1 O"}, "hydrogen": [{"nearest_O_Å": 0.971, "next_O_Å": 2.11, "between_those_O_Å": 2.83, "nearest_O's_metals": "Zn at 2.05 Å (4 O), In at 2.14 Å (5 O), Zn at 2.49 Å (5 O)", "Bader_charge_e": 0.55}], "atoms_within_3.5_Å_of_the_moving_H_xyz": "H 0.00 0.00 0.00; O 0.76 -0.60 -0.04; O -1.99 -0.39 0.59; Zn -1.07 -0.61 -1.73; In 1.41 -0.09 1.94; O -1.31 1.50 -1.47; O 0.13 2.46 0.66; Zn 2.38 0.31 -0.94; In -1.87 1.72 0.62; O -0.78 -2.54 -1.35; O 1.64 1.51 -2.23; Ga -0.23 -3.15 0.25; O 2.87 1.07 0.81; Zn -1.78 -1.19 2.37; In 0.33 2.97 -1.38; O 0.08 -1.04 3.17", "imaginary_wavenumber_cm⁻¹": 336, "over_the_lowest_site_eV": {"r²SCAN": 1.11, "HSE06": 1.08, "DD-PBE0": 1.09, "HISS": 1.19, "HSE06, relaxed": 1.12}, "prefactor_from_r²SCAN's_lowest_site_THz": {"100 °C": 1.5, "200 °C": 2.0, "300 °C": 2.3, "400 °C": 2.6}, "share_of_the_network's_resistance_in_r²SCAN": {"100 °C": "28%", "400 °C": "13%"}, "sets_the_barrier_in": ["r²SCAN"]}, {"step": "the film rearranges about the defect", "top": "a saddle", "sites": ["In3Zn2"], "H_moves_Å": 0.7, "film's_change": {"furthest_move": "Zn by 0.94 Å", "move_over_0.5_Å": "1 Zn", "bonds_broken": "2 Zn–O", "bonds_made": "1 Zn–O"}, "hydrogen": [{"nearest_O_Å": 0.973, "next_O_Å": 2.04, "between_those_O_Å": 2.83, "nearest_O's_metals": "Zn at 1.99 Å (5 O), Zn at 2.06 Å (4 O), In at 2.29 Å (6 O)", "Bader_charge_e": 0.59}], "atoms_within_3.5_Å_of_the_moving_H_xyz": "H 0.00 0.00 0.00; O -0.92 0.07 0.32; O 1.29 1.16 -1.07; O 1.64 0.22 1.43; Zn -0.62 -0.06 2.29; O -0.51 -1.27 -2.04; Zn -1.93 -1.33 -0.79; In 0.98 2.15 0.79; In -0.23 0.76 -2.36; In 2.78 -0.32 -0.34; In -2.43 1.75 -0.05; O -0.79 3.19 0.32; O -0.20 1.88 2.71", "imaginary_wavenumber_cm⁻¹": 74, "over_the_lowest_site_eV": {"r²SCAN": 1.14, "HSE06": 1.08, "DD-PBE0": 1.08, "HISS": 1.1, "HSE06, relaxed": 1.12}, "prefactor_from_r²SCAN's_lowest_site_THz": {"100 °C": 0.6, "200 °C": 0.89, "300 °C": 1.1, "400 °C": 1.3}, "share_of_the_network's_resistance_in_r²SCAN": {"100 °C": "9%", "400 °C": "8%"}}, {"step": "the proton moves to another O, with its O–H bond whole at the top", "top": "a saddle", "sites": ["In2Zn2", "GaZn3"], "H_moves_Å": 1.46, "film's_change": {"furthest_move": "Zn by 1.01 Å", "move_over_0.5_Å": "1 Zn", "bonds_broken": "1 Zn–O", "bonds_made": "2 Zn–O"}, "hydrogen": [{"nearest_O_Å": 1.002, "next_O_Å": 1.63, "between_those_O_Å": 2.49, "nearest_O's_metals": "Ga at 1.98 Å (4 O), Zn at 1.99 Å (3 O), Zn at 2.16 Å (5 O)", "Bader_charge_e": 0.62}], "atoms_within_3.5_Å_of_the_moving_H_xyz": "H 0.00 0.00 0.00; O 0.55 -0.65 0.52; O -0.04 1.59 -0.37; Zn 0.35 0.68 1.98; Ga 2.11 -0.35 -0.66; O 1.28 -0.54 -2.23; In -1.87 1.36 -1.51; O -1.96 -0.69 -1.99; Zn 0.15 -2.75 0.90; Zn 1.03 1.62 -2.39; In -0.32 -1.93 -2.41; O 2.74 1.38 -1.03; O 2.21 1.05 2.17; O 0.57 -3.10 -0.94", "imaginary_wavenumber_cm⁻¹": 132, "over_the_lowest_site_eV": {"r²SCAN": 1.09, "HSE06": 1.09, "DD-PBE0": 1.1, "HISS": 1.22, "HSE06, relaxed": 1.13}, "prefactor_from_r²SCAN's_lowest_site_THz": {"100 °C": 8.9, "200 °C": 10.0, "300 °C": 11.0, "400 °C": 11.0}, "share_of_the_network's_resistance_in_r²SCAN": {"100 °C": "3%", "400 °C": "4%"}, "sets_the_barrier_in": ["HSE06, relaxed"]}, {"step": "the proton moves to another O", "top": "a saddle", "sites": ["InGaZn", "GaZn3"], "H_moves_Å": 0.63, "film's_change": {"furthest_move": "O by 1.36 Å", "move_over_0.5_Å": "3 O and 1 Ga", "bonds_broken": "1 In–O and 1 Ga–O", "bonds_made": "1 In–O, 1 Ga–O and 2 Zn–O"}, "hydrogen": [{"nearest_O_Å": 1.08, "next_O_Å": 1.37, "between_those_O_Å": 2.45, "nearest_O's_metals": "Zn at 1.90 Å (4 O), In at 2.16 Å (5 O), Ga at 2.26 Å (5 O)", "Bader_charge_e": 0.63}], "atoms_within_3.5_Å_of_the_moving_H_xyz": "H 0.00 0.00 0.00; O -0.27 -0.84 -0.62; O 0.27 1.14 0.72; Zn -1.44 -1.46 0.75; Ga 1.46 1.69 -0.60; O 1.66 -1.28 1.40; In -1.02 0.20 -2.36; O 0.61 1.50 -2.18; Ga 1.15 -2.51 -0.06; Zn 1.69 0.82 2.10; O 2.95 0.90 0.13; Zn -0.41 2.76 1.61; O -0.21 -3.05 1.04; O -1.64 -1.24 2.66", "imaginary_wavenumber_cm⁻¹": 48, "over_the_lowest_site_eV": {"r²SCAN": 1.1, "HSE06": 1.09, "DD-PBE0": 1.1, "HISS": 1.28, "HSE06, relaxed": 1.1}, "prefactor_from_r²SCAN's_lowest_site_THz": {"100 °C": 22.0, "200 °C": 20.0, "300 °C": 18.0, "400 °C": 17.0}, "share_of_the_network's_resistance_in_r²SCAN": {"100 °C": "2%", "400 °C": "3%"}, "sets_the_barrier_in": ["HSE06", "DD-PBE0", "HISS"]}], "long-range_barrier_eV": {"r²SCAN": 1.11, "HSE06": 1.09, "DD-PBE0": 1.1, "HISS": 1.28, "HSE06, relaxed": 1.14}, "its_range_across_methods": {"eV": 0.19, "percent_of_their_mean": 16}, "that_barrier_plus_the_lowest_site's_formation_energy_eV": {"r²SCAN": -0.2, "HSE06": -0.04, "DD-PBE0": 0.3, "HISS": 0.41, "HSE06, relaxed": 0.0}, "level_(+1/−1)_between_the_lowest_forms,_with_H⁻_alone_at_−1,_from_the_conduction_edge_eV": {"r²SCAN": 1.24, "HSE06": 1.05, "DD-PBE0": 0.71, "HISS": 0.66, "HSE06, relaxed": 1.04}, "that_level_with_the_lower_of_H⁻_and_a_hydroxyl_beside_two_trapped_electrons_eV": {"r²SCAN": 1.2, "HSE06": 1.02, "DD-PBE0": 0.69, "HISS": 0.66, "HSE06, relaxed": 1.0}, "methods_agree_on_that_one's_sign": true, "diffusivity": {"100 °C": {"log10_of_D_in_cm²/s": {"r²SCAN": -17.3, "HSE06": -16.5, "DD-PBE0": -16.4, "HISS": -17.3, "HSE06, relaxed": -16.7}, "range_in_decades": 0.9, "log10_of_D_at_the_edge": "the same", "proton's_over_deuteron's_in_r²SCAN": 1.2}, "200 °C": {"log10_of_D_in_cm²/s": {"r²SCAN": -14.0, "HSE06": -13.4, "DD-PBE0": -13.4, "HISS": -13.9, "HSE06, relaxed": -13.6}, "range_in_decades": 0.6, "log10_of_D_at_the_edge": "the same", "proton's_over_deuteron's_in_r²SCAN": 1.2}, "300 °C": {"log10_of_D_in_cm²/s": {"r²SCAN": -11.9, "HSE06": -11.5, "DD-PBE0": -11.5, "HISS": -11.8, "HSE06, relaxed": -11.6}, "range_in_decades": 0.4, "log10_of_D_at_the_edge": "the same", "proton's_over_deuteron's_in_r²SCAN": 1.2}, "400 °C": {"log10_of_D_in_cm²/s": {"r²SCAN": -10.4, "HSE06": -10.1, "DD-PBE0": -10.1, "HISS": -10.3, "HSE06, relaxed": -10.2}, "range_in_decades": 0.3, "log10_of_D_at_the_edge": "the same", "proton's_over_deuteron's_in_r²SCAN": 1.2}}, "Arrhenius_fit_of_D": {"activation_energy_eV": {"r²SCAN": 1.15, "HSE06": 1.06, "DD-PBE0": 1.05, "HISS": 1.17, "HSE06, relaxed": 1.07}, "log10_of_D0_in_cm²/s": {"r²SCAN": -1.8, "HSE06": -2.2, "DD-PBE0": -2.2, "HISS": -1.5, "HSE06, relaxed": -2.2}}, "notes": ["The defect was undone at 49 minima of charge +1, and gains of up to 0.43 eV were added back at 20 of all 309. Without that, r²SCAN's barrier in the search would be 1.44 eV and not 1.11."], "run_times": ["rough r²SCAN relaxations of a search, in our DFT code, 55 runs (168 atoms): 42 to 227 s each on 4 vCPUs (AMD EPYC, Intel Xeon).", "rough r²SCAN searches for saddles, from guesses or nudged elastic bands, with their descents, in our DFT code, 120 runs (169 atoms): 578 to 3,781 s each on 4 vCPUs (AMD EPYC, Intel Xeon).", "rough r²SCAN searches for saddles, from guesses or nudged elastic bands, with their descents, in our DFT code, 2 runs (169 atoms): 229 to 283 s each on 8 vCPUs (AMD EPYC).", "r²SCAN relaxation and single point, in our DFT code, 6 runs (169 atoms): 12 to 16 s each on one H200.", "single points in HSE06, DD-PBE0, HISS, with the search for lower states, in our DFT code, 19 runs (169 atoms): 38 to 67 s each on one H200.", "HSE06 relaxation and single point, in our DFT code, 7 runs (169 atoms): 22 to 31 s each on one H200.", "the whole cell's rough r²SCAN force constants, by finite differences, in our DFT code, 18 runs (169 atoms): 124 to 176 s each on one H200.", "the whole cell's rough r²SCAN force constants, by finite differences, in our DFT code, 2 runs (169 atoms): 154 to 158 s each on one H100.", "r²SCAN relaxation and single point, in our DFT code (169 atoms): 19 s on one H100.", "r²SCAN saddle search and single point, in our DFT code (169 atoms): 20 s on one H100.", "HSE06 saddle search and single point, in our DFT code, 12 runs (169 atoms): 28 to 41 s each on one H200.", "r²SCAN saddle search and single point, in our DFT code, 11 runs (169 atoms): 13 to 28 s each on one H200.", "the molecule H₂ in each method, in our DFT code (2 atoms): 46 s on one H200.", "r²SCAN saddle search and single point, in our DFT code (169 atoms): 271 s on 8 vCPUs (AMD EPYC).", "single points in HSE06, DD-PBE0, HISS, with the search for lower states, in our DFT code (169 atoms): 59 s on one H100.", "HSE06 saddle search and single point, in our DFT code (169 atoms): 43 s on one H100."]}